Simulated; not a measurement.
{"material": "amorphous Si₀.₉Al₀.₁O₁.₉₅ on monolayer WS₂", "family": "amorphous insulators on monolayer channels", "design": {"channel": "WS2", "host": "Si", "guest": "Al", "share": 0.1, "nitrogen": 0}, "what": "one periodic stack of amorphous Si₀.₉Al₀.₁O₁.₉₅ and monolayer WS₂, with two interfaces", "formula": "Al4W12H8O88S24Si39", "method": "A stack is periodic, with one perfect trigonal prismatic sheet of 12 formula units between the two faces of a film of the insulator. The film was melted and quenched alone by the learned potential PET-MAD, with every mass set to 25 u, and four hydrogens on each face, which extra anions balance (two H₂O in an oxide). Restraints kept it within 21 Å, the anions apart, and each hydrogen on an anion near its face. That potential, with D3's dispersion, laid the sheet on the film and set the stack's height. Then r²SCAN+rVV10 relaxed its atoms for up to about eight steps at Γ, and r²SCAN at one other k-point lined up the sheet and the film's middle by the potentials at their atoms. The insulator's edges are medians over 6 cells of the glass alone, which PET-MAD quenched and r²SCAN relaxed. They are from PBE0 with 1/ε∞ of exact exchange, in one snapshot of PET-MAD's zero-point and 300 K vibrations. The sheet is cut from the 2H crystal, as r²SCAN+rVV10 relaxes that. Its edges are the free sheet's in HSE06, each moved as spin–orbit coupling moves r²SCAN's. The code is our DFT code, but for the crystal, the spin–orbit shifts and the glass's ε∞, which are VASP's.", "check_against_measurements": {"summary": "This method failed its check, against 20 barriers for holes by photoemission on MoS₂ and WS₂ of one or more layers. A change of insulator was 1.31 eV off (root mean square), where 0.5 was allowed and predicting no change gives 1.28. The values were 1.0 eV off, and the worst, one each of TiO₂ and ZnO, 2.5 eV. Three changes of channel on silica were 0.95 eV off, against 0.57. Six conduction edges by internal photoemission were from 0.4 eV too low to 1.4 eV too high. These figures are from before hydrogen was tethered to the anions in the melt. The channel's gap, which the barrier for electrons subtracts, is unchecked, as are the density, the permittivity and the bonds.", "properties": {}}, "caveats": ["The barriers rest on the dipoles of the film's faces, which the potential and the assumed amount of hydrogen set, and the standard errors leave that out. The potential feels no long-range field, and nothing keeps a film unpolarised. So a stack's barriers are for the film's middle, between faces whose own can differ by 2 eV. An insulator that is grown on a sheet may meet it quite differently, and its screening of the sheet's gap isn't included.", "A stack has a gap if r²SCAN gives it over 0.3 eV at its one k-point. The others are averaged in, and the mean is unsound if they are the majority.", "By our own rule, a cell is partly crystallised if its cations' strongest Bragg peak is over half a perfect crystal's. Glassy ones have 0.15 to 0.4 of it, and some lie between.", "The hybrid's gaps of these glasses can miss those of real films by about 2 eV either way. Silica's is 9.9 eV against a measured 8.9 (Afanas'ev and Stesmans, 2000).", "The quick quench leaves defects in some films, such as molecules of water, or silicon with under four anions."], "against_photoemission": "This very pair wasn't compared. In the check's SiO₂ on monolayer WS₂, the barrier for holes is 0.97 eV above one group's measured value. In the check's SiO₂ on multilayer WS₂, the insulator's conduction edge over the channel's valence edge is 0.59 eV above one group's measured value, and the barrier for holes is 0.85 eV above one group's measured value. This design may miss by another amount.", "this_stack": {"electron_barrier_ev": 3.375, "hole_barrier_ev": 3.854, "r2scan_gap_at_one_k_point_ev": 2.483}, "mean_of_all_stacks": {"electron_barrier_ev": 2.832, "hole_barrier_ev": 4.398, "percent_with_a_gap": 87.5}, "partly_crystallised": false, "strongest_bragg_peak_of_the_cations": 0.196, "closest_pair_across_without_hydrogen": {"atoms": "S–O", "angstrom": 2.88}, "hydrogens_on_no_anion": 0, "oxygens_with_two_or_more_hydrogens": 1, "silicons_with_under_four_anions": 0, "quench_ps": 13.8, "structure_from_learned_potential": {"lattice_angstrom": [[10.97, 0.0, 0.0], [-5.485, 9.5, 0.0], [0.0, 0.0, 27.035]], "sites_fractional": [["W", 0.1822, 0.6491, 0.0559], ["S", 0.8494, 0.3171, 0.998], ["S", 0.8485, 0.3164, 0.1137], ["W", 0.349, 0.9826, 0.0564], ["S", 0.0159, 0.6498, 0.9981], ["S", 0.0164, 0.6505, 0.1139], ["W", 0.1831, 0.1502, 0.0559], ["S", 0.8498, 0.8161, 0.9978], ["S", 0.8489, 0.8172, 0.1134], ["W", 0.3494, 0.4834, 0.0562], ["S", 0.0167, 0.1515, 0.9984], ["S", 0.0157, 0.1498, 0.1133], ["W", 0.5156, 0.8159, 0.0555], ["S", 0.1831, 0.4832, 0.9981], ["S", 0.183, 0.4838, 0.114], ["W", 0.5161, 0.317, 0.0563], ["S", 0.183, 0.9818, 0.999], ["S", 0.1813, 0.9834, 0.1134], ["W", 0.6823, 0.6498, 0.0558], ["S", 0.3498, 0.3171, 0.9985], ["S", 0.3489, 0.3162, 0.1141], ["W", 0.8493, 0.9829, 0.0551], ["S", 0.5154, 0.6493, 0.9978], ["S", 0.5166, 0.6513, 0.1137], ["W", 0.6827, 0.1504, 0.0556], ["S", 0.3487, 0.8168, 0.998], ["S", 0.3494, 0.8158, 0.1132], ["W", 0.8493, 0.4834, 0.056], ["S", 0.5147, 0.1496, 0.9984], ["S", 0.5164, 0.1494, 0.1137], ["W", 0.0153, 0.8158, 0.056], ["S", 0.6824, 0.4829, 0.9982], ["S", 0.683, 0.4841, 0.1138], ["W", 0.0163, 0.3178, 0.0561], ["S", 0.6819, 0.9834, 0.9974], ["S", 0.6837, 0.9835, 0.1123], ["O", 0.1112, 0.0053, 0.8216], ["O", 0.3016, 0.0528, 0.7579], ["Si", 0.2276, 0.313, 0.7794], ["O", 0.7617, 0.1123, 0.4438], ["Si", 0.0921, 0.7624, 0.4545], ["O", 0.0881, 0.1741, 0.5838], ["O", 0.2077, 0.8703, 0.4939], ["O", 0.1211, 0.5735, 0.8455], ["O", 0.3644, 0.0966, 0.8545], ["O", 0.4741, 0.574, 0.4877], ["O", 0.8602, 0.9174, 0.5954], ["O", 0.8089, 0.5112, 0.3839], ["O", 0.0835, 0.704, 0.6451], ["O", 0.251, 0.917, 0.5896], ["Si", 0.4918, 0.2909, 0.5297], ["Si", 0.2129, 0.7613, 0.6061], ["O", 0.9843, 0.8116, 0.437], ["O", 0.9549, 0.3062, 0.8732], ["O", 0.8275, 0.5218, 0.6017], ["O", 0.1252, 0.3723, 0.7941], ["O", 0.1294, 0.0586, 0.3981], ["O", 0.2011, 0.506, 0.5006], ["O", 0.3487, 0.6019, 0.6918], ["O", 0.8598, 0.9352, 0.8394], ["O", 0.6001, 0.7633, 0.2669], ["O", 0.2728, 0.8487, 0.816], ["O", 0.8584, 0.9497, 0.416], ["O", 0.1356, 0.1664, 0.7487], ["Si", 0.9778, 0.0289, 0.5568], ["O", 0.0972, 0.9961, 0.2648], ["Al", 0.0278, 0.5746, 0.289], ["Si", 0.0252, 0.4107, 0.8265], ["O", 0.4891, 0.3426, 0.4734], ["Si", 0.8181, 0.506, 0.4441], ["Si", 0.7877, 0.3692, 0.5755], ["O", 0.9069, 0.4866, 0.6937], ["O", 0.1371, 0.4305, 0.5948], ["Si", 0.0637, 0.8596, 0.3006], ["O", 0.9477, 0.2123, 0.6521], ["Si", 0.9764, 0.9138, 0.3969], ["O", 0.6299, 0.8954, 0.7918], ["O", 0.5404, 0.5308, 0.4002], ["Si", 0.222, 0.6876, 0.8035], ["O", 0.7504, 0.3406, 0.4566], ["O", 0.0296, 0.2198, 0.4231], ["O", 0.7567, 0.2672, 0.6221], ["O", 0.8966, 0.6379, 0.7663], ["Si", 0.6733, 0.1883, 0.4284], ["Si", 0.3898, 0.4988, 0.3785], ["O", 0.3611, 0.4158, 0.7462], ["O", 0.604, 0.8052, 0.6622], ["O", 0.2992, 0.9581, 0.2069], ["Al", 0.5433, 0.5475, 0.599], ["Si", 0.886, 0.7502, 0.7301], ["O", 0.1758, 0.1208, 0.9111], ["Si", 0.4769, 0.5903, 0.2669], ["O", 0.7684, 0.7804, 0.7531], ["O", 0.5401, 0.9509, 0.2064], ["O", 0.2821, 0.2795, 0.8309], ["O", 0.0824, 0.1863, 0.3259], ["O", 0.3773, 0.6424, 0.2334], ["Si", 0.3505, 0.6096, 0.4716], ["O", 0.4209, 0.8927, 0.2795], ["Si", 0.3625, 0.4626, 0.6889], ["Si", 0.7362, 0.8288, 0.8045], ["O", 0.0331, 0.897, 0.7293], ["O", 0.9498, 0.8488, 0.3418], ["Si", 0.0999, 0.4942, 0.5468], ["Si", 0.2368, 0.1295, 0.8565], ["O", 0.4436, 0.867, 0.7169], ["Si", 0.446, 0.0146, 0.2363], ["Si", 0.2263, 0.9779, 0.5389], ["O", 0.6937, 0.234, 0.3697], ["O", 0.2124, 0.9004, 0.3279], ["O", 0.3636, 0.6745, 0.8028], ["Si", 0.144, 0.0274, 0.7611], ["O", 0.7166, 0.1042, 0.7026], ["O", 0.406, 0.7742, 0.4775], ["Si", 0.9588, 0.5364, 0.7497], ["O", 0.5034, 0.5008, 0.6596], ["O", 0.0087, 0.7168, 0.2702], ["Al", 0.412, 0.8935, 0.4342], ["Si", 0.2635, 0.7956, 0.3525], ["O", 0.3558, 0.7718, 0.6262], ["O", 0.8701, 0.4257, 0.3028], ["Si", 0.7778, 0.1462, 0.6475], ["Si", 0.3753, 0.0167, 0.8045], ["O", 0.7261, 0.5712, 0.4688], ["Si", 0.9167, 0.5977, 0.6511], ["O", 0.8481, 0.6873, 0.6748], ["O", 0.208, 0.7853, 0.4126], ["Si", 0.491, 0.8162, 0.2461], ["O", 0.9135, 0.0624, 0.5074], ["O", 0.5141, 0.0747, 0.4432], ["Si", 0.4895, 0.3138, 0.2733], ["O", 0.1235, 0.2407, 0.2326], ["O", 0.7022, 0.0159, 0.6073], ["O", 0.6429, 0.305, 0.5446], ["Si", 0.1328, 0.2037, 0.384], ["O", 0.9079, 0.4066, 0.7883], ["O", 0.3599, 0.1324, 0.5326], ["Si", 0.8911, 0.0872, 0.4495], ["Si", 0.4402, 0.7644, 0.6746], ["O", 0.1305, 0.6334, 0.753], ["O", 0.2253, 0.3332, 0.6627], ["O", 0.534, 0.0692, 0.791], ["Al", 0.5914, 0.0004, 0.7449], ["O", 0.9815, 0.5962, 0.4649], ["O", 0.5098, 0.1846, 0.2468], ["O", 0.3244, 0.2326, 0.2873], ["O", 0.406, 0.5429, 0.3207], ["O", 0.6092, 0.7025, 0.8372], ["O", 0.0741, 0.9658, 0.5383], ["O", 0.1475, 0.6556, 0.5596], ["O", 0.4824, 0.8337, 0.8815], ["O", 0.6065, 0.3746, 0.3158], ["O", 0.423, 0.8599, 0.3711], ["O", 0.6126, 0.7169, 0.578], ["O", 0.5071, 0.4652, 0.2469], ["O", 0.3228, 0.5713, 0.4123], ["O", 0.9268, 0.3992, 0.5429], ["Si", 0.6936, 0.8621, 0.6097], ["O", 0.0955, 0.5064, 0.2386], ["O", 0.174, 0.6432, 0.3277], ["Si", 0.5067, 0.7697, 0.8313], ["O", 0.4764, 0.3987, 0.5656], ["Si", 0.5583, 0.5078, 0.4587], ["O", 0.2896, 0.3318, 0.3848], ["Si", 0.0977, 0.2868, 0.6242], ["Si", 0.747, 0.385, 0.3424], ["Si", 0.1559, 0.162, 0.2779], ["H", 0.1017, 0.1989, 0.2], ["H", 0.0684, 0.4074, 0.2387], ["H", 0.2285, 0.9765, 0.2208], ["H", 0.2004, 0.5591, 0.2352], ["H", 0.1173, 0.1619, 0.917], ["H", 0.8558, 0.2397, 0.8709], ["H", 0.556, 0.8718, 0.906], ["H", 0.9594, 0.9603, 0.835]]}, "structure_after_r2scan": {"lattice_angstrom": [[10.97, 0.0, 0.0], [-5.485, 9.5, 0.0], [0.0, 0.0, 27.035]], "sites_fractional": [["W", 0.1772, 0.6291, 0.0573], ["S", 0.8441, 0.2964, 0.9993], ["S", 0.8437, 0.2958, 0.1156], ["W", 0.3437, 0.9622, 0.0576], ["S", 0.0105, 0.6285, 0.9991], ["S", 0.0107, 0.6297, 0.1154], ["W", 0.1781, 0.1297, 0.0568], ["S", 0.8437, 0.795, 0.9986], ["S", 0.8442, 0.7962, 0.1151], ["W", 0.3443, 0.4629, 0.0577], ["S", 0.0107, 0.1307, 0.9995], ["S", 0.0106, 0.1288, 0.1148], ["W", 0.5105, 0.7958, 0.0572], ["S", 0.1779, 0.4628, 0.9993], ["S", 0.1774, 0.4629, 0.1156], ["W", 0.5111, 0.2962, 0.0576], ["S", 0.1779, 0.9618, 0.9993], ["S", 0.1755, 0.9625, 0.1145], ["W", 0.6775, 0.6294, 0.0572], ["S", 0.3458, 0.2976, 0.9996], ["S", 0.3439, 0.2954, 0.1157], ["W", 0.844, 0.9617, 0.0565], ["S", 0.5103, 0.6288, 0.9993], ["S", 0.5115, 0.63, 0.1155], ["W", 0.6777, 0.1293, 0.0572], ["S", 0.3434, 0.7959, 0.9993], ["S", 0.3436, 0.7952, 0.1153], ["W", 0.844, 0.4626, 0.0574], ["S", 0.5103, 0.1292, 0.9994], ["S", 0.5112, 0.129, 0.1153], ["W", 0.0102, 0.7954, 0.0569], ["S", 0.6773, 0.4623, 0.9994], ["S", 0.6777, 0.4632, 0.1156], ["W", 0.0107, 0.2969, 0.0574], ["S", 0.6767, 0.9623, 0.9987], ["S", 0.6793, 0.9623, 0.1144], ["O", 0.1118, 0.008, 0.8208], ["O", 0.3034, 0.0596, 0.7572], ["Si", 0.2283, 0.3175, 0.7791], ["O", 0.7628, 0.1177, 0.4447], ["Si", 0.0935, 0.7682, 0.4539], ["O", 0.0892, 0.1794, 0.5838], ["O", 0.2106, 0.8785, 0.4928], ["O", 0.1228, 0.5801, 0.8444], ["O", 0.3654, 0.1016, 0.8538], ["O", 0.4771, 0.5815, 0.4872], ["O", 0.861, 0.9226, 0.5959], ["O", 0.811, 0.5167, 0.3839], ["O", 0.0865, 0.7122, 0.6438], ["O", 0.2582, 0.923, 0.5882], ["Si", 0.493, 0.2983, 0.5292], ["Si", 0.2158, 0.7661, 0.6049], ["O", 0.9845, 0.8166, 0.4372], ["O", 0.9583, 0.3099, 0.871], ["O", 0.8321, 0.529, 0.6003], ["O", 0.1298, 0.382, 0.7926], ["O", 0.1303, 0.063, 0.3984], ["O", 0.2028, 0.5096, 0.5002], ["O", 0.3516, 0.6079, 0.6927], ["O", 0.8628, 0.9523, 0.8352], ["O", 0.5987, 0.7634, 0.2673], ["O", 0.2756, 0.855, 0.8151], ["O", 0.859, 0.9552, 0.4159], ["O", 0.1348, 0.1708, 0.7485], ["Si", 0.9791, 0.0332, 0.5571], ["O", 0.0976, 0.002, 0.2656], ["Al", 0.0296, 0.5805, 0.2888], ["Si", 0.0278, 0.4172, 0.8251], ["O", 0.4906, 0.3495, 0.4728], ["Si", 0.82, 0.5114, 0.444], ["Si", 0.7896, 0.3758, 0.5745], ["O", 0.9104, 0.4938, 0.6923], ["O", 0.1378, 0.4365, 0.5944], ["Si", 0.0648, 0.8651, 0.3008], ["O", 0.9485, 0.2186, 0.6515], ["Si", 0.9769, 0.9189, 0.3971], ["O", 0.6295, 0.9014, 0.7892], ["O", 0.5441, 0.5381, 0.3998], ["Si", 0.2246, 0.6938, 0.8025], ["O", 0.7519, 0.3462, 0.4568], ["O", 0.0315, 0.2245, 0.4242], ["O", 0.7577, 0.2735, 0.621], ["O", 0.8981, 0.6438, 0.7648], ["Si", 0.6742, 0.1932, 0.4288], ["Si", 0.3917, 0.5028, 0.3785], ["O", 0.3631, 0.4185, 0.7459], ["O", 0.6059, 0.812, 0.6623], ["O", 0.2975, 0.9566, 0.2083], ["Al", 0.5424, 0.5543, 0.5986], ["Si", 0.888, 0.7563, 0.7288], ["O", 0.1755, 0.1203, 0.911], ["Si", 0.4764, 0.5903, 0.2669], ["O", 0.7706, 0.7873, 0.7513], ["O", 0.539, 0.9514, 0.2078], ["O", 0.2792, 0.2819, 0.8309], ["O", 0.0856, 0.1939, 0.3269], ["O", 0.3757, 0.6421, 0.2337], ["Si", 0.3517, 0.6149, 0.471], ["O", 0.4169, 0.8896, 0.2806], ["Si", 0.3641, 0.4678, 0.689], ["Si", 0.7387, 0.839, 0.8021], ["O", 0.0356, 0.9027, 0.728], ["O", 0.9503, 0.8528, 0.3422], ["Si", 0.1011, 0.499, 0.546], ["Si", 0.2362, 0.132, 0.8563], ["O", 0.4427, 0.8739, 0.7154], ["Si", 0.4442, 0.0138, 0.2376], ["Si", 0.229, 0.9842, 0.5384], ["O", 0.696, 0.2391, 0.3702], ["O", 0.2143, 0.9074, 0.3278], ["O", 0.3659, 0.68, 0.8019], ["Si", 0.1453, 0.0327, 0.7604], ["O", 0.7166, 0.1112, 0.7014], ["O", 0.4044, 0.7787, 0.4773], ["Si", 0.9614, 0.5432, 0.7485], ["O", 0.5047, 0.5067, 0.6591], ["O", 0.0086, 0.7219, 0.2706], ["Al", 0.4098, 0.8995, 0.4347], ["Si", 0.2673, 0.8032, 0.3517], ["O", 0.357, 0.7726, 0.625], ["O", 0.8732, 0.4301, 0.3033], ["Si", 0.7788, 0.1529, 0.6467], ["Si", 0.3771, 0.0231, 0.8037], ["O", 0.7285, 0.577, 0.4689], ["Si", 0.9199, 0.605, 0.6499], ["O", 0.85, 0.6938, 0.6733], ["O", 0.2086, 0.7912, 0.4119], ["Si", 0.4892, 0.8155, 0.2468], ["O", 0.9143, 0.0657, 0.5077], ["O", 0.5146, 0.081, 0.4437], ["Si", 0.4905, 0.3155, 0.274], ["O", 0.1305, 0.2476, 0.2332], ["O", 0.7032, 0.022, 0.6066], ["O", 0.644, 0.3124, 0.5441], ["Si", 0.1354, 0.2094, 0.385], ["O", 0.9104, 0.4133, 0.7869], ["O", 0.3605, 0.1401, 0.5323], ["Si", 0.892, 0.092, 0.4499], ["Si", 0.441, 0.7693, 0.6743], ["O", 0.133, 0.6407, 0.7519], ["O", 0.2262, 0.3397, 0.6625], ["O", 0.5358, 0.0765, 0.7901], ["Al", 0.5907, 0.0073, 0.7434], ["O", 0.9837, 0.6018, 0.4646], ["O", 0.5087, 0.1838, 0.2482], ["O", 0.3265, 0.2356, 0.2896], ["O", 0.4045, 0.5427, 0.3205], ["O", 0.6149, 0.7132, 0.8359], ["O", 0.0757, 0.9694, 0.5395], ["O", 0.1484, 0.6606, 0.5584], ["O", 0.4854, 0.8426, 0.8796], ["O", 0.609, 0.3784, 0.316], ["O", 0.4254, 0.8679, 0.3719], ["O", 0.6112, 0.7238, 0.5777], ["O", 0.5069, 0.4657, 0.2471], ["O", 0.3249, 0.5767, 0.4118], ["O", 0.9279, 0.4037, 0.5418], ["Si", 0.6945, 0.8685, 0.6096], ["O", 0.0963, 0.5124, 0.2383], ["O", 0.1762, 0.6503, 0.3273], ["Si", 0.5095, 0.777, 0.8299], ["O", 0.478, 0.4066, 0.5649], ["Si", 0.561, 0.515, 0.4583], ["O", 0.2929, 0.336, 0.3869], ["Si", 0.0988, 0.2928, 0.6238], ["Si", 0.7495, 0.3896, 0.3426], ["Si", 0.1589, 0.1679, 0.2791], ["H", 0.1026, 0.2003, 0.2016], ["H", 0.0642, 0.4123, 0.2377], ["H", 0.2297, 0.9824, 0.2196], ["H", 0.2012, 0.5617, 0.2347], ["H", 0.1164, 0.1607, 0.9169], ["H", 0.8578, 0.2512, 0.8717], ["H", 0.5576, 0.8798, 0.9046], ["H", 0.9609, 0.9716, 0.8328]]}, "definitions": "The barrier for holes is the channel's valence edge less the insulator's, and that for electrons is the insulator's conduction edge less the channel's. By our own rule, the glass's valence edge passes over one filled level for every 20 anions, which in oxides usually puts it 0.2 to 0.7 eV under the highest, and with nitrogen can put it further. Its conduction edge passes over up to as many empty levels that are spread over fewer than ten atoms.", "run_times": ["r²SCAN and HSE06 on the channel in our DFT code, 2 runs (3 to 12 atoms): 22 to 28 s each on 16 vCPUs (AMD EPYC, Intel Xeon).", "melt, quench and vibrations of the glass with PET-MAD, 6 runs (118 atoms): 2,426 to 2,746 s each on 4 vCPUs (AMD EPYC).", "r²SCAN relaxation of the glass in our DFT code, 6 runs (118 atoms): 82 to 181 s each on 16 vCPUs (AMD EPYC, Intel Xeon).", "levels of the glass in our DFT code, once with HSE06 and twice with dielectric-dependent PBE0, 6 runs (118 atoms): 219 to 574 s each on 16 vCPUs (AMD EPYC, Intel Xeon).", "melt and quench of the film with PET-MAD, 16 runs (139 atoms): 1,039 to 2,662 s each on 4 vCPUs (AMD EPYC, Intel Xeon).", "relaxation of the sheet on the film with PET-MAD and D3, 16 runs (175 atoms): 372 to 1,192 s each on 4 vCPUs (AMD EPYC).", "r²SCAN+rVV10 relaxation of the stack in our DFT code, 16 runs (175 atoms): 63 to 124 s each on 16 vCPUs (AMD EPYC, Intel Xeon)."]}